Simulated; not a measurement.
{"formula": "Pd7InBi2", "space_group": "I4/mmm", "property": "electric field gradients and quadrupole couplings", "method": {"name": "r²SCAN", "program": "our DFT code", "known_error": "In our tests on 74 crystals, 83 quadrupole couplings of various elements lay typically 10% from the measured ones, and within 25% four times in five, though small ones can be far off."}, "notes": ["The gradients are for atoms at rest. Vzz is the tensor's principal value of largest size. A coupling is the size of eQVzz/h, for the isotope's tabulated quadrupole moment Q (Stone, IAEA, INDC(NDS)-0833, 2021, and for Bi arXiv:2503.19488). A site's number counts its element's sites in the structure's order. The gradients are calculated with harder PAW data than usual, which can change the gradients at elements other than Bi by about a tenth.", "Spin–orbit coupling is left out, which can move the gradients at and beside In and Bi. In our tests it moved some heavy elements' by next to nothing, and Bi's in Bi₂Se₃ by over half."], "caution": "Some of these results are doubtful; see the notes after them.", "values": {"sites": {"Pd1": {"Vzz_1e21_V_per_m2": -5.71, "asymmetry": 0.0, "isotope": "105Pd", "quadrupole_coupling_size_MHz": 91.2, "highest_NQR_line_MHz": 27.4}, "Pd2": {"Vzz_1e21_V_per_m2": 5.71, "asymmetry": 0.0, "isotope": "105Pd", "quadrupole_coupling_size_MHz": 91.2, "highest_NQR_line_MHz": 27.4}, "Pd3": {"Vzz_1e21_V_per_m2": 6.04, "asymmetry": 0.23, "isotope": "105Pd", "quadrupole_coupling_size_MHz": 96.5, "highest_NQR_line_MHz": 28.6}, "In": {"Vzz_1e21_V_per_m2": -1.94, "asymmetry": 0.0, "isotope": "115In", "quadrupole_coupling_size_MHz": 36.2, "highest_NQR_line_MHz": 6.03}, "Bi": {"Vzz_1e21_V_per_m2": -28.5, "asymmetry": 0.0, "Vzz_axis": "along c", "isotope": "209Bi", "quadrupole_coupling_size_MHz": 290, "highest_NQR_line_MHz": 48.4}}}, "structure": {"cell": {"a": 4.004, "c": 23.425}, "sites": [["Pd", "2a", 0, 0, 0], ["Pd", "4d", 0, 0.5, 0.25], ["Pd", "8g", 0, 0.5, 0.0849], ["In", "2b", 0, 0, 0.5], ["Bi", "4e", 0, 0, 0.1664]], "relaxed_in": "r²SCAN", "starting_structure": "a guess, made by putting other elements into a known structure and scaling its cell"}, "ground_state": {"method": "r²SCAN", "program": "our DFT code", "energy_above_hull_meV_per_atom": 52, "magnetic_order": "none"}, "notes_on_the_results": {"notes": ["By Löwdin's projections, Bi's p orbital along the axis of Vzz holds 1.16 electrons, and the two across it 1.02 each on average. These counts move charge from anions to cations, so they compare only between sites with like neighbours, and to about 0.03 electron. In our tests an imbalance of under 0.2 electron followed the gradient poorly.", "The gradient at Pd1, Pd2 and Pd3 is what is left of large parts that cancel. In our repeats of gradients over 0.3 × 10²¹ V/m² that passed our other checks, our DFT code's and VASP's sizes differed by over a quarter at 3 of 36 sites of Pd and 12 of 55 of Pt.", "At Pd1, Pd2, Pd3 and In, a coarser mesh of k-points may change the gradient by up to a quarter, or by 0.04 × 10²¹ V/m² where it is small."]}, "run_times": {"this_property": ["Our DFT code, r²SCAN single point with electric field gradients, 2 runs (10 atoms, 800 eV cutoff): 19 s (1,024 k-points) and 51 s (2,304 k-points) on 16 vCPUs (AMD EPYC).", "Our DFT code, r²SCAN single point (10 atoms, 576 k-points): 49 s on 4 vCPUs (Intel Xeon).", "Together these used 22 vCPU-minutes."]}}